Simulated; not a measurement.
{"material": "amorphous Zr₅₃Al₄₇ oxide", "nominal_atomic_percent": {"Al": 17.0, "O": 63.83, "Zr": 19.17}, "how_its_cells_were_made": "The learned potential PET-MAD-S 1.6 cooled 6 melts of about 100 atoms (starting temperature 3500 to 3800 K) at 77 to 83 K/ps, with its pressure corrected to DFT's, to 45% of their starting temperature, and then to 300 K in a few ps. VASP, in r²SCAN+rVV10 without spin, then relaxed each glass's atoms and volume at 0 K. Springs kept the hot anions from pairing. So fast a quench leaves more disorder than a real glass has, and the composition may really crystallise or unmix.", "cells": 6, "density": {"method": "The volume that VASP's r²SCAN+rVV10 gave after the learned potential's quench.", "known_error": "It was 4% from the measured density (root mean square) in 45 oxide glasses and dense films.", "g_per_cm3": 4.61}, "thermal_conductivity": {"method": "Calculated by the harmonic theory of Allen and Feldman, in r²SCAN+rVV10 without spin, by our plane-wave PAW DFT code. That relaxed each cell's atoms again at its volume, to 0.003 eV/Å, and found its force constants by perturbation theory, at 500 eV and Γ. They were interpolated to 4×4×4 wavevectors, with the long-ranged forces of the Born charges. A mode's diffusivity sums its couplings to the others by the heat flux, and we gave that sum's delta function a Gaussian's standard deviation of 1.3 to 1.4 meV, which is four spacings of the lower half of the modes. The modes have Bose–Einstein statistics, and the structure is frozen at every temperature. Anharmonicity, the long free paths of sound waves, any electrons' heat and a film's interfaces are left out.", "known_error": "It usually reads low, and it failed its check on films. For about 55 bulk oxide glasses at room temperature, it gave a median 0.8 of the measured value, and 0.65 to 1.1 for eight in ten. About a quarter of those were measured as diffusivities, which we multiplied by our own heat capacities. For 19 oxide and nitride films the median was 0.8 too, but that range was 0.5 to 1.6, and it predicted the changes between one laboratory's films no better than assuming none. In–Zn and In–Ga–Zn oxides read 0.45 to 0.75, and no oxide of Hf or Zr could be checked. Other temperatures are nearly unchecked, and the cold values can be much lower still, as Si₃N₄'s was at 100 K.", "numerical_tests": "In tests on three to fourteen oxide cells each, other k-points, a higher cutoff or HSE06 moved the value at 300 K by under 2%. Twice the atoms moved Al₂O₃'s by 2%, and SiO₂'s by −1 ± 8%. VASP's force constants, with our own sum, agreed within 3% in two cells.", "at_300_k_w_per_m_k": 1.11, "its_standard_error_over_the_cells": 0.02, "by_cell_at_300_k_w_per_m_k": {"1": 1.08, "2": 1.13, "3": 1.04, "4": 1.18, "5": 1.08, "6": 1.17}, "thermal_diffusivity_at_300_k_mm2_per_s": 0.44, "by_temperature_w_per_m_k": {"100 K": 0.477, "150 K": 0.712, "200 K": 0.889, "250 K": 1.02, "300 K": 1.11, "400 K": 1.23, "500 K": 1.3, "600 K": 1.34}}, "minimum_thermal_conductivity": {"method": "Cahill and Pohl's formula, for comparison, with the speeds of sound from Voigt's averages of VASP's r²SCAN+rVV10 elastic constants. For those a learned potential proposed how the ions follow a strain.", "known_error": "For about 75 oxides and nitrides, the value at 300 K was a median 1.0 times the measured one, and 0.7 to 1.6 for eight in ten. Such cells' Young's moduli average about a fifth under the measured ones, so the speeds are probably a tenth low.", "longitudinal_and_transverse_speeds_km_per_s": [6.79, 3.53], "at_300_k_w_per_m_k": 1.2, "at_high_temperature_w_per_m_k": 1.5}, "thermodynamics": {"method": "Our harmonic sums over the same r²SCAN+rVV10 modes of our DFT code, at constant volume.", "known_error": "They weren't checked against measurements. They leave out anharmonicity, expansion, the glass transition and the configurational entropy.", "heat_capacity_j_per_g_k": {"100 K": 0.185, "150 K": 0.307, "200 K": 0.409, "250 K": 0.488, "300 K": 0.548, "400 K": 0.626, "500 K": 0.671, "600 K": 0.699}, "vibrational_entropy_at_300_k_j_per_k_and_mole_of_atoms": 16.2, "zero_point_energy_mev_per_atom": 78.1}, "vibrations": {"method": "Our sums over the same harmonic r²SCAN+rVV10 modes and Allen–Feldman diffusivities of our DFT code, with the cells pooled. A participation ratio is 1 where all atoms share a mode's energy equally.", "known_error": "They weren't checked against measurements. In four cells of various glasses, VASP's wavenumbers agreed within about 5 cm⁻¹ (root mean square). So small a cell describes the lowest band poorly, and overstates a localised mode's participation ratio.", "columns": ["per cent of the modes", "their mean diffusivity in mm²/s", "per cent of the conductivity at 300 K", "their mean participation ratio at Γ", "per cent of the infrared intensity at Γ, by the Born charges of every cell"], "by_wavenumber_per_cm": {"0 to 100": [4.3, 0.925, 12.7, 0.25, 0.9], "100 to 200": [14.3, 0.541, 23.8, 0.32, 4.4], "200 to 300": [16.2, 0.453, 21.0, 0.44, 12.4], "300 to 400": [15.4, 0.402, 15.8, 0.47, 18.2], "400 to 500": [14.6, 0.359, 11.6, 0.42, 21.1], "500 to 600": [12.6, 0.323, 7.6, 0.38, 19.6], "600 to 700": [9.1, 0.293, 4.0, 0.32, 10.8], "700 to 800": [7.5, 0.267, 2.4, 0.25, 6.9], "800 to 900": [4.9, 0.215, 1.0, 0.14, 4.2], "900 to 1000": [1.0, 0.113, 0.1, 0.04, 1.4], "1000 to 1100": [0.1, 0.029, 0.0, 0.02, 0.2]}}, "dielectric_response": {"method": "Perturbation theory in r²SCAN+rVV10 by our DFT code, on a shifted 2×2×2 mesh, with the ions' part from the harmonic modes at Γ. One soft mode can dominate that part in a cell, so these are medians over every cell.", "known_error": "These weren't themselves checked against measurements. In 356 oxide cells both constants were a median 2% above those of a method in VASP, whose static constant erred by about 25% against measured oxides. That one was 1.6 to 1.8 times too high for five of nine films with much La or Zr, and only 0.4 to 0.6 of the four highest measured constants, those of Nb₂O₅, SrTa₂O₆, LaLuO₃ and a bismuth borate.", "electronic_dielectric_constant": 3.96, "static_dielectric_constant": 18.3, "mean_born_charges_e": {"Al": 2.99, "O": -2.28, "Zr": 4.94}}, "run_times": ["r²SCAN+rVV10 relaxation, perturbation theory with a field and Allen–Feldman sums in our DFT code, 6 runs (97 to 102 atoms): 362 to 465 s each on 16 vCPUs (AMD EPYC)."]}